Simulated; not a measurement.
{"material": "amorphous SiO₂/largely crystalline HfO₂ with an oxide layer of 75% In and 25% Ti", "family": "dipole layers between amorphous silica and largely crystalline hafnia", "design": {"dopant": "In", "codopant": "Ti", "share": 25}, "added_cations_1e14_per_cm2": {"In": 5.44, "Ti": 1.81}, "method": "Learned potentials made this structure. NEP89 quenched the two films, and PET-MAD relaxed them, and then, with every mass set to 25 u, melted the middle of the stack at 5000 K, held it at 3200 K for 4.5 ps, cooled it to 1400 K in 9 ps and then to 100 K, and relaxed it. r²SCAN at 500 eV (PAW, Γ point, dipole correction) then relaxed it for up to 12 steps, towards 0.12 eV/Å. Atoms tagged 0 stayed where the potentials put them, and those tagged 2 moved as one body. The undoped stacks' and crystalline oxides' values were calculated beforehand in the DFT code, with the same PAW files. A threshold shift is the vacuum step of a blank, which is the same stack with a layer of HfO₂, less this stack's.", "check_against_measurements": "This method missed its check: for six elements, differences between mean shifts were 0.32 V off, where 0.25 was allowed and predicting no change gives 0.44. That supports a large change's direction, and not its size. The other quantities are unchecked. No measured shift was compared for In. Measured with Ti alone, in other stacks: about +0.25 V for 1 nm of its oxide (Maeng et al., Applied Physics Letters 96, 082905, 2010).", "limits": "There is no silicon channel, gate metal or fixed charge, and the layer was put at the interface by hand. The potentials have no explicit long-range electrostatics. PET-MAD's energies favour large dipoles more than r²SCAN's do, so it probably exaggerates differences between layers. The slab's free faces can set its gap. The melt's height is fixed by an assumed volume for each oxide, which the added thickness mostly repeats.", "note": "This is one small glass. Its step scatters from glass to glass by 0.6 to 1.2 V, depending on the layer, so only the mean of many is a prediction. A state's shares are as the DFT code divides it among the atoms, and another division would give other shares.", "zero_of_the_shifts": "The blank only adds HfO₂ to HfO₂, which should shift nothing, yet its vacuum step lies 0.26 ± 0.05 V from that of the stack with no layer, for an unknown cause. So the zero of these shifts is unsure by about that much, and those from the blank were mostly more negative than the measured ones. This layer's mean shift is negative from the blank and positive from the stack with no layer, so the calculation doesn't show which way it moves a threshold.", "threshold_shift_of_all_cells_V": {"mean": -0.043, "standard_error": 0.065, "cells": 127, "mean_from_the_stack_with_no_layer": 0.22}, "r2SCAN": {"vacuum_step_hafnia_less_silica_eV": -2.616, "slab_gap_eV": 2.956, "highest_filled_state_shares": {"Si": 0.03, "O": 0.95, "Hf": 0.0, "Ti": 0.0, "In": 0.01}, "lowest_empty_state_shares": {"Si": 0.01, "O": 0.33, "Hf": 0.04, "Ti": 0.42, "In": 0.2}, "threshold_shift_V": 0.922, "largest_force_left_eV_per_angstrom": 0.101, "dopants": {"In": {"effective_coordination_number": 4.45, "oxygen_bond_angstrom": 2.116, "share_of_its_oxygens_on_Si": 0.62, "share_of_its_oxygens_on_Hf": 0.29}, "Ti": {"effective_coordination_number": 4.24, "oxygen_bond_angstrom": 1.857, "share_of_its_oxygens_on_Si": 0.33, "share_of_its_oxygens_on_Hf": 0.33}}, "Si_O_Si_bridges": 40, "oxygens_on_one_Si": 16, "O_O_bonds": 0}, "structure_from_the_learned_potentials": {"cell_angstrom": [10.5, 10.5, 29.0], "elements": "Si O O O O O Si O O O O O Si Si O Si O O O Si O O O Si O Si Si Si O O Si Si O Si Si Si O O O Si Si O Si O O Si O O O O O Si O Si O O O O Si O Si O Si O O O O O O O O O O O O O O O Hf Hf O O O O O Hf Hf Hf Hf O O O O O O O Hf O Hf Hf O Hf O Hf Hf O O O O O Hf O O O O O O Hf O O O Hf O O Hf Hf O Hf O O Hf O Hf Hf O Hf O O O O O O Hf Hf O O O O O Ti In In In O In O O O In O O Ti O In O", "tags": "110111110011111110000100100001110110001000001000001010101010001011100111111222121221212111212211212222212221112112122112121111122212212211122211111111111111111111111", "positions_angstrom": [[10.141, 1.077, 11.536], [1.169, 3.474, 18.095], [5.498, 1.942, 7.787], [5.078, 7.518, 11.521], [8.501, 0.988, 11.583], [3.599, 8.353, 9.542], [2.649, 7.033, 9.375], [0.67, 6.868, 12.461], [8.62, 5.064, 6.687], [3.021, 6.167, 7.993], [3.592, 1.072, 12.554], [7.742, 3.388, 10.706], [4.975, 8.632, 10.369], [7.498, 2.24, 11.845], [4.199, 5.773, 13.126], [0.606, 9.822, 15.454], [6.662, 5.326, 12.069], [2.45, 4.68, 5.784], [6.457, 4.384, 8.016], [3.416, 8.642, 6.248], [3.221, 0.674, 7.427], [7.944, 5.732, 9.439], [1.993, 8.897, 7.044], [6.089, 3.212, 6.965], [8.574, 7.654, 12.659], [8.752, 9.887, 7.309], [2.376, 6.126, 6.478], [6.188, 8.374, 7.799], [5.011, 3.895, 5.961], [3.885, 1.633, 9.917], [3.664, 6.95, 12.119], [4.582, 1.088, 11.299], [9.232, 0.253, 6.01], [7.848, 4.981, 10.911], [9.66, 6.453, 12.704], [0.744, 7.982, 7.571], [3.233, 3.182, 7.78], [9.786, 8.64, 7.482], [1.122, 7.549, 9.104], [7.53, 5.58, 7.803], [8.826, 3.444, 6.588], [0.48, 1.343, 7.627], [0.002, 1.269, 6.068], [3.533, 9.895, 5.218], [2.844, 6.317, 10.831], [3.462, 3.5, 6.18], [7.404, 2.807, 6.117], [4.726, 8.61, 7.181], [8.807, 0.345, 8.628], [3.287, 2.171, 5.274], [5.765, 4.183, 14.473], [3.953, 1.818, 8.329], [0.314, 10.141, 11.39], [2.821, 0.724, 5.821], [3.018, 8.248, 12.891], [9.991, 2.781, 5.661], [5.933, 1.874, 11.659], [9.069, 2.975, 8.13], [5.795, 5.494, 13.433], [6.768, 6.92, 7.381], [9.789, 1.638, 8.688], [0.836, 6.633, 6.64], [9.904, 5.118, 15.68], [7.237, 9.408, 7.135], [5.024, 10.062, 11.038], [10.422, 1.896, 10.142], [4.798, 9.168, 15.484], [3.229, 7.18, 5.567], [1.272, 0.677, 5.307], [9.231, 5.267, 11.708], [7.858, 2.738, 13.306], [6.229, 8.512, 9.383], [8.742, 7.15, 18.165], [8.846, 5.352, 20.098], [8.865, 1.839, 20.111], [9.974, 5.363, 23.733], [1.917, 5.369, 23.772], [7.485, 3.621, 21.964], [2.272, 1.866, 18.621], [0.769, 0.113, 23.353], [0.873, 1.943, 20.094], [10.011, 3.612, 21.776], [1.918, 8.862, 23.772], [6.157, 0.086, 17.915], [4.718, 5.375, 23.714], [10.148, 0.154, 19.678], [3.349, 8.868, 22.238], [10.309, 3.674, 19.651], [2.284, 5.198, 17.796], [3.598, 8.881, 20.087], [4.72, 1.874, 23.716], [8.7, 0.09, 18.249], [10.011, 7.115, 21.776], [4.76, 7.12, 21.756], [0.849, 5.609, 19.364], [3.569, 0.192, 18.174], [8.602, 5.37, 22.26], [3.68, 5.374, 16.228], [8.601, 1.871, 22.26], [0.769, 7.115, 23.355], [7.487, 7.122, 21.965], [6.01, 0.123, 23.348], [4.719, 8.872, 23.712], [2.303, 9.081, 18.276], [0.77, 3.614, 23.355], [2.231, 0.115, 21.954], [4.759, 3.618, 21.759], [4.838, 1.282, 15.375], [6.367, 3.673, 17.955], [8.335, 5.125, 16.309], [6.011, 3.622, 23.347], [0.818, 8.683, 19.562], [7.357, 1.639, 16.278], [7.159, 5.372, 23.777], [3.628, 1.907, 20.132], [2.233, 3.618, 21.957], [9.974, 8.871, 23.732], [7.575, 8.844, 18.288], [6.117, 5.42, 19.792], [1.92, 1.864, 23.772], [3.661, 3.374, 17.892], [6.011, 7.122, 23.344], [3.581, 5.294, 19.849], [9.542, 6.036, 14.356], [4.817, 7.066, 19.539], [7.607, 5.306, 18.343], [1.067, 0.3, 18.257], [3.35, 1.867, 22.24], [7.161, 1.874, 23.782], [7.483, 0.124, 21.966], [4.981, 3.659, 19.53], [7.158, 8.874, 23.778], [3.349, 5.37, 22.24], [4.946, 0.085, 19.664], [2.23, 7.118, 21.953], [8.601, 8.873, 22.258], [8.82, 8.88, 20.119], [1.428, 8.913, 16.507], [2.222, 2.708, 15.111], [4.758, 0.121, 21.759], [9.978, 1.864, 23.728], [10.009, 0.111, 21.773], [10.072, 7.114, 19.713], [7.61, 1.912, 18.383], [3.321, 7.25, 18.022], [0.672, 5.598, 16.538], [8.861, 3.558, 18.274], [1.672, 10.253, 14.259], [6.288, 6.725, 14.449], [6.11, 0.171, 16.106], [0.915, 8.836, 12.742], [3.716, 10.182, 14.015], [8.145, 7.938, 14.614], [6.119, 7.006, 17.777], [7.667, 3.358, 15.157], [0.028, 0.811, 15.8], [7.381, 9.118, 16.148], [9.967, 3.55, 15.184], [4.85, 7.109, 16.039], [6.091, 8.803, 19.679], [0.223, 1.875, 12.859], [0.628, 2.122, 14.616], [10.042, 8.916, 14.644], [4.117, 3.356, 15.579], [6.113, 1.847, 19.758]]}, "structure_after_r2SCAN": {"cell_angstrom": [10.5, 10.5, 29.0], "elements": "Si O O O O O Si O O O O O Si Si O Si O O O Si O O O Si O Si Si Si O O Si Si O Si Si Si O O O Si Si O Si O O Si O O O O O Si O Si O O O O Si O Si O Si O O O O O O O O O O O O O O O Hf Hf O O O O O Hf Hf Hf Hf O O O O O O O Hf O Hf Hf O Hf O Hf Hf O O O O O Hf O O O O O O Hf O O O Hf O O Hf Hf O Hf O O Hf O Hf Hf O Hf O O O O O O Hf Hf O O O O O Ti In In In O In O O O In O O Ti O In O", "tags": "110111110011111110000100100001110110001000001000001010101010001011100111111222121221212111212211212222212221112112122112121111122212212211122211111111111111111111111", "positions_angstrom": [[10.033, 0.954, 11.446], [0.859, 3.314, 17.812], [5.498, 1.942, 7.787], [5.026, 7.424, 11.488], [8.393, 0.866, 11.506], [3.55, 8.327, 9.562], [2.614, 7.006, 9.344], [0.553, 6.665, 12.294], [8.62, 5.064, 6.687], [3.021, 6.167, 7.993], [3.396, 1.07, 12.472], [7.58, 3.229, 10.511], [4.929, 8.588, 10.378], [7.409, 2.143, 11.721], [4.076, 5.634, 13.011], [0.334, 9.664, 15.18], [6.533, 5.154, 11.905], [2.45, 4.68, 5.784], [6.457, 4.384, 8.016], [3.416, 8.642, 6.248], [3.221, 0.674, 7.427], [7.943, 5.693, 9.424], [1.993, 8.897, 7.044], [6.089, 3.212, 6.965], [8.448, 7.436, 12.356], [8.752, 9.887, 7.309], [2.376, 6.126, 6.478], [6.188, 8.374, 7.799], [5.011, 3.895, 5.961], [3.882, 1.584, 9.9], [3.59, 6.838, 12.019], [4.48, 1.032, 11.303], [9.232, 0.253, 6.01], [7.76, 4.81, 10.797], [9.539, 6.251, 12.515], [0.744, 7.982, 7.571], [3.233, 3.182, 7.78], [9.786, 8.64, 7.482], [1.096, 7.54, 9.106], [7.53, 5.58, 7.803], [8.826, 3.444, 6.588], [0.48, 1.343, 7.627], [0.002, 1.269, 6.068], [3.533, 9.895, 5.218], [2.804, 6.198, 10.739], [3.462, 3.5, 6.18], [7.404, 2.807, 6.117], [4.726, 8.61, 7.181], [8.807, 0.345, 8.628], [3.287, 2.171, 5.274], [5.603, 3.993, 14.29], [3.953, 1.818, 8.329], [0.186, 10.021, 11.216], [2.821, 0.724, 5.821], [2.872, 8.108, 12.755], [9.991, 2.781, 5.661], [5.84, 1.766, 11.73], [9.069, 2.975, 8.13], [5.672, 5.305, 13.26], [6.768, 6.92, 7.381], [9.789, 1.638, 8.688], [0.836, 6.633, 6.64], [9.667, 5.017, 15.49], [7.237, 9.408, 7.135], [4.908, 9.972, 11.159], [10.372, 1.886, 10.155], [4.558, 8.978, 15.236], [3.229, 7.18, 5.567], [1.272, 0.677, 5.307], [9.139, 4.977, 11.635], [7.861, 2.778, 13.102], [6.184, 8.548, 9.389], [8.42, 6.958, 17.855], [8.472, 5.163, 19.78], [8.487, 1.626, 19.812], [9.578, 5.163, 23.407], [1.521, 5.169, 23.446], [7.089, 3.421, 21.638], [1.919, 1.671, 18.275], [0.373, -0.087, 23.026], [0.501, 1.745, 19.75], [9.615, 3.412, 21.449], [1.522, 8.662, 23.446], [5.848, -0.108, 17.624], [4.322, 5.175, 23.388], [9.8, -0.053, 19.367], [2.953, 8.667, 21.911], [9.975, 3.494, 19.336], [2.024, 5.015, 17.544], [3.228, 8.699, 19.777], [4.324, 1.674, 23.389], [8.378, -0.115, 17.947], [9.615, 6.915, 21.45], [4.364, 6.919, 21.429], [0.506, 5.397, 19.131], [3.232, -0.019, 17.836], [8.206, 5.17, 21.934], [3.448, 5.191, 15.992], [8.205, 1.67, 21.933], [0.373, 6.915, 23.028], [7.091, 6.922, 21.638], [5.614, -0.077, 23.021], [4.322, 8.672, 23.385], [1.952, 8.88, 17.982], [0.374, 3.414, 23.028], [1.835, -0.085, 21.628], [4.363, 3.418, 21.433], [4.617, 1.095, 15.124], [6.041, 3.473, 17.639], [8.084, 4.981, 16.069], [5.615, 3.422, 23.021], [0.456, 8.487, 19.271], [7.132, 1.428, 16.004], [6.762, 5.172, 23.451], [3.244, 1.699, 19.809], [1.837, 3.418, 21.631], [9.578, 8.671, 23.405], [7.24, 8.638, 17.992], [5.75, 5.22, 19.486], [1.524, 1.664, 23.446], [3.366, 3.165, 17.608], [5.615, 6.922, 23.018], [3.215, 5.085, 19.531], [9.364, 5.943, 14.179], [4.475, 6.882, 19.229], [7.263, 5.128, 18.044], [0.736, 0.083, 17.974], [2.954, 1.667, 21.914], [6.765, 1.674, 23.456], [7.087, -0.076, 21.639], [4.642, 3.451, 19.23], [6.762, 8.674, 23.452], [2.953, 5.17, 21.913], [4.581, -0.112, 19.335], [1.834, 6.918, 21.626], [8.205, 8.673, 21.932], [8.443, 8.671, 19.806], [1.057, 8.678, 16.235], [2.026, 2.498, 15.077], [4.362, -0.08, 21.432], [9.582, 1.664, 23.402], [9.613, -0.089, 21.447], [9.737, 6.909, 19.399], [7.273, 1.703, 18.102], [2.975, 7.053, 17.755], [0.402, 5.53, 16.37], [8.533, 3.344, 17.968], [1.459, 10.053, 14.049], [6.16, 6.538, 14.262], [5.884, -0.03, 15.813], [0.74, 8.64, 12.503], [3.487, 10.05, 13.796], [7.928, 7.807, 14.285], [5.803, 6.822, 17.492], [7.494, 3.183, 14.984], [-0.207, 0.649, 15.59], [7.138, 8.933, 15.857], [9.792, 3.448, 15.037], [4.588, 6.925, 15.713], [5.723, 8.609, 19.371], [0.113, 1.722, 12.771], [0.42, 2.01, 14.511], [9.755, 8.848, 14.304], [3.944, 3.165, 15.374], [5.742, 1.65, 19.453]]}, "run_times": ["melt and quench of 2 cells with the learned potential PET-MAD, 64 runs (165 atoms): 2,012 to 5,506 s each on 4 vCPUs (AMD EPYC, Intel Xeon).", "r²SCAN relaxation, 127 runs (165 atoms): 102 to 1,129 s each on 16 vCPUs (AMD EPYC, Intel Xeon).", "HSE06 single point, 4 runs (165 atoms): 474 to 1,427 s each on 16 vCPUs (AMD EPYC, Intel Xeon)."]}